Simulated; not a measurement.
{"material": "amorphous SiO₂/largely crystalline HfO₂ with an oxide layer of 50% Po and 50% Y, at 3.6×10¹⁴ cations/cm²", "family": "thinner and thicker dipole layers between amorphous silica and largely crystalline hafnia", "design": {"dopant": "Y", "codopant": "Po", "share": 50, "cations": 4}, "added_cations_1e14_per_cm2": {"Po": 1.81, "Y": 1.81}, "method": "Learned potentials made this structure. NEP89 quenched the two films, and PET-MAD relaxed them, and then, with every mass set to 25 u, melted the middle of the stack at 5000 K, held it at 3200 K for 4.5 ps, cooled it to 1400 K in 9 ps and then to 100 K, and relaxed it. r²SCAN at 500 eV (PAW, Γ point, dipole correction) then relaxed it for up to 12 steps, towards 0.12 eV/Å. Atoms tagged 0 stayed where the potentials put them, and those tagged 2 moved as one body. The undoped stacks' and crystalline oxides' values were calculated beforehand in the DFT code, with the same PAW files. A threshold shift is the vacuum step of a blank, which is the same stack with a layer of HfO₂, less this stack's. The blank's layer has as many cations as this one. What HSE06 adds to the blank is taken from a blank with eight. No cell was tested for whether bonds still join the silica to the hafnia.", "check_against_measurements": "At this dose the method failed its check. With La, Al and Y, mean shifts from the blank were 0.165 V off, where predicting no shift gives 0.166, though the three came out in the measured order. From the stack with no layer, which wasn't the check's zero, they were 0.05 V off. The measured values were interpolated or scaled from other doses, and the other elements and quantities are unchecked at this one. No measured shift was compared for Po. Measured with Y alone, in other stacks: −0.14 V for 0.1 nm of its oxide, and −0.22 V for 0.7 nm (Zheng et al., IEEE Transactions on Electron Devices, 2022).", "limits": "There is no silicon channel, gate metal or fixed charge, and the layer was put at the interface by hand. The potentials have no explicit long-range electrostatics. PET-MAD's energies favour large dipoles more than r²SCAN's do, so it probably exaggerates differences between layers. The slab's free faces can set its gap. The melt's height is fixed by an assumed volume for each oxide, which the added thickness mostly repeats.", "note": "This is one small glass. Its step scatters from glass to glass by 0.6 to 1.2 V, depending on the layer, so only the mean of many is a prediction. A state's shares are as the DFT code divides it among the atoms, and another division would give other shares.", "zero_of_the_shifts": "The blank only adds HfO₂ to HfO₂, which should shift nothing, yet its vacuum step lies 0.21 ± 0.05 V from that of the stack with no layer, for an unknown cause. So the zero of these shifts is unsure by about that much, and those from the blank were mostly more negative than the measured ones.", "threshold_shift_of_all_cells_V": {"mean": -0.517, "standard_error": 0.073, "cells": 127, "mean_from_the_stack_with_no_layer": -0.297}, "r2SCAN": {"vacuum_step_hafnia_less_silica_eV": -0.562, "slab_gap_eV": 2.518, "highest_filled_state_shares": {"Si": 0.0, "O": 0.96, "Hf": 0.03, "Y": 0.01, "Po": 0.0}, "lowest_empty_state_shares": {"Si": 0.03, "O": 0.48, "Hf": 0.01, "Y": 0.0, "Po": 0.48}, "threshold_shift_V": -0.794, "largest_force_left_eV_per_angstrom": 0.076, "dopants": {"Po": {"effective_coordination_number": 3.66, "oxygen_bond_angstrom": 2.096, "share_of_its_oxygens_on_Si": 0.75, "share_of_its_oxygens_on_Hf": 0.12}, "Y": {"effective_coordination_number": 6.36, "oxygen_bond_angstrom": 2.338, "share_of_its_oxygens_on_Si": 0.31, "share_of_its_oxygens_on_Hf": 0.62}}, "Si_O_Si_bridges": 40, "oxygens_on_one_Si": 16, "O_O_bonds": 0}, "structure_from_the_learned_potentials": {"cell_angstrom": [10.5, 10.5, 28.0], "elements": "Si Si O O O O Si Si O Si Si Si O O Si O O O O O Si Si Si O Si Si O O Si Si O Si O O O O O Si Si O O O O O O O O O O O Si O Si O O O Si O O O Si O O O O O O O O Si Si O O O O O O O O Hf Hf O Hf Hf O O Hf O O Hf Hf O O O Hf O O O O O O O Hf O O Hf Hf Hf Hf O O Hf Hf O O O Hf Hf O O O O O O Hf O O Hf Hf O O O O Hf O O Hf O O O Hf O Hf O O O Y Y O Po O O O O Po", "tags": "01010001011101111101010101100000111011110001101110110101101000011001101012222211222222211221121212121111111222211221222111212212121221111122111111111111111", "positions_angstrom": [[0.085, 1.847, 6.363], [0.996, 8.082, 9.38], [5.733, 1.923, 9.026], [0.881, 2.202, 11.827], [9.48, 2.924, 5.732], [9.494, 8.159, 6.303], [8.336, 3.964, 6.359], [0.707, 8.451, 12.36], [6.788, 7.422, 6.074], [3.275, 4.212, 10.886], [6.774, 2.038, 10.235], [5.887, 0.178, 12.659], [6.843, 3.628, 5.784], [4.092, 5.367, 10.136], [4.667, 6.675, 10.889], [6.695, 3.538, 10.873], [6.029, 6.176, 11.574], [9.883, 9.476, 12.542], [8.656, 5.58, 6.255], [9.682, 5.384, 14.783], [0.212, 9.227, 6.654], [0.471, 3.664, 11.253], [4.4, 2.756, 8.631], [5.3, 1.377, 13.612], [8.275, 7.118, 6.735], [8.662, 7.041, 9.903], [1.279, 8.719, 10.868], [4.267, 8.167, 5.292], [3.259, 9.254, 6.042], [3.869, 7.798, 8.41], [1.657, 8.867, 5.931], [5.261, 3.991, 6.046], [7.372, 10.033, 12.913], [8.24, 5.611, 10.528], [10.482, 7.009, 12.557], [4.216, 2.88, 5.42], [3.585, 7.058, 12.014], [8.27, 7.524, 15.618], [7.13, 4.962, 11.554], [3.502, 2.935, 9.941], [1.594, 2.156, 5.814], [10.28, 0.24, 6.167], [2.362, 7.375, 8.838], [4.786, 7.848, 9.763], [1.749, 8.81, 13.542], [8.092, 7.309, 8.356], [8.294, 1.736, 9.681], [6.535, 0.679, 16.028], [6.201, 0.897, 11.235], [3.715, 9.208, 7.613], [8.082, 0.946, 15.701], [8.21, 8.115, 11.126], [5.203, 6.975, 5.971], [1.572, 5.819, 14.173], [8.313, 3.641, 7.94], [4.685, 6.898, 14.808], [8.345, 8.764, 12.634], [0.012, 2.103, 7.965], [10.273, 7.051, 9.648], [4.516, 6.73, 7.411], [3.172, 1.799, 6.091], [5.078, 5.465, 5.346], [3.427, 1.845, 7.702], [1.722, 4.605, 10.882], [10.024, 3.616, 9.974], [3.462, 0.288, 5.535], [4.916, 3.97, 7.658], [6.013, 5.754, 18.285], [4.807, 9.476, 12.849], [9.313, 2.744, 8.833], [0.126, 5.641, 13.472], [0.502, 9.185, 8.273], [8.657, 1.093, 17.204], [4.523, 4.386, 20.895], [2.046, 2.63, 22.653], [4.856, 6.135, 22.707], [10.105, 2.628, 22.708], [2.047, 6.133, 22.654], [5.953, 9.722, 18.718], [7.701, 4.401, 15.071], [3.413, 9.632, 21.18], [7.295, 9.634, 22.652], [6.0, 7.881, 22.282], [0.749, 4.378, 22.282], [4.523, 0.883, 20.896], [1.995, 7.883, 20.694], [0.748, 7.879, 22.281], [3.159, 6.057, 19.163], [8.607, 9.548, 19.111], [0.751, 0.878, 22.283], [8.664, 9.631, 21.18], [0.844, 9.315, 18.089], [8.41, 2.326, 14.792], [9.775, 0.88, 20.895], [4.839, 5.905, 16.505], [7.246, 7.879, 20.694], [8.427, 4.012, 16.994], [2.046, 9.63, 22.653], [1.093, 0.998, 14.187], [7.297, 6.134, 22.654], [0.661, 4.277, 17.061], [3.156, 9.689, 19.138], [7.046, 4.056, 18.442], [5.892, 4.072, 16.091], [8.491, 2.642, 19.149], [2.622, 7.912, 18.316], [2.106, 4.336, 18.559], [3.412, 6.135, 21.18], [5.998, 0.881, 22.282], [4.855, 9.631, 22.707], [7.293, 2.63, 22.652], [3.677, 8.035, 13.658], [9.718, 7.984, 18.274], [10.106, 6.129, 22.705], [1.995, 4.382, 20.697], [7.271, 6.261, 15.684], [8.662, 2.628, 21.181], [8.663, 6.13, 21.18], [4.853, 2.635, 22.708], [0.832, 6.659, 18.209], [3.052, 0.392, 16.754], [2.18, 7.854, 16.229], [9.773, 4.377, 20.896], [7.748, 8.348, 16.961], [3.413, 2.634, 21.18], [7.245, 0.881, 20.696], [0.797, 2.697, 19.107], [5.998, 4.383, 22.283], [9.98, 2.701, 17.665], [7.243, 4.383, 20.697], [8.477, 6.534, 18.997], [1.996, 0.884, 20.695], [9.774, 7.88, 20.893], [6.516, 7.829, 18.587], [3.328, 2.777, 15.009], [2.975, 5.23, 16.772], [7.213, 0.673, 18.62], [3.263, 2.637, 18.642], [4.524, 7.883, 20.893], [10.105, 9.629, 22.707], [2.027, 0.872, 18.496], [0.663, 1.233, 17.02], [1.043, 6.07, 16.132], [4.648, 7.665, 17.606], [3.762, 3.817, 12.382], [10.254, 4.394, 12.507], [1.14, 9.9, 15.874], [4.686, 1.873, 16.507], [7.489, 4.654, 13.086], [9.869, 1.25, 13.285], [8.242, 7.928, 14.018], [9.192, 10.466, 14.954], [6.028, 2.345, 18.31], [9.871, 7.558, 16.153], [3.25, 2.0, 13.25]]}, "structure_after_r2SCAN": {"cell_angstrom": [10.5, 10.5, 28.0], "elements": "Si Si O O O O Si Si O Si Si Si O O Si O O O O O Si Si Si O Si Si O O Si Si O Si O O O O O Si Si O O O O O O O O O O O Si O Si O O O Si O O O Si O O O O O O O O Si Si O O O O O O O O Hf Hf O Hf Hf O O Hf O O Hf Hf O O O Hf O O O O O O O Hf O O Hf Hf Hf Hf O O Hf Hf O O O Hf Hf O O O O O O Hf O O Hf Hf O O O O Hf O O Hf O O O Hf O Hf O O O Y Y O Po O O O O Po", "tags": "01010001011101111101010101100000111011110001101110110101101000011001101012222211222222211221121212121111111222211221222111212212121221111122111111111111111", "positions_angstrom": [[0.085, 1.847, 6.363], [1.056, 8.141, 9.369], [5.733, 1.923, 9.026], [1.103, 2.394, 11.518], [9.48, 2.924, 5.732], [9.494, 8.159, 6.303], [8.336, 3.964, 6.359], [0.969, 8.739, 12.227], [6.788, 7.422, 6.074], [3.344, 4.418, 10.752], [6.761, 2.12, 10.248], [6.07, 0.35, 12.789], [6.843, 3.628, 5.784], [4.237, 5.544, 10.078], [4.787, 6.844, 10.879], [6.714, 3.648, 10.837], [6.145, 6.292, 11.547], [10.104, 9.731, 12.26], [8.656, 5.58, 6.255], [10.218, 5.636, 14.616], [0.212, 9.227, 6.654], [0.638, 3.861, 11.017], [4.4, 2.756, 8.631], [5.632, 1.604, 13.766], [8.275, 7.118, 6.735], [8.732, 7.135, 9.873], [1.49, 8.931, 10.718], [4.267, 8.167, 5.292], [3.259, 9.254, 6.042], [3.869, 7.798, 8.41], [1.657, 8.867, 5.931], [5.261, 3.991, 6.046], [7.603, 10.247, 12.821], [8.33, 5.702, 10.466], [10.798, 7.272, 12.414], [4.216, 2.88, 5.42], [3.75, 7.322, 11.99], [8.844, 7.8, 15.444], [7.228, 5.073, 11.484], [3.621, 3.035, 9.983], [1.594, 2.156, 5.814], [10.28, 0.24, 6.167], [2.362, 7.375, 8.838], [4.857, 7.97, 9.699], [1.966, 9.205, 13.385], [8.092, 7.309, 8.356], [8.296, 1.778, 9.726], [7.183, 0.886, 15.91], [6.151, 1.072, 11.325], [3.715, 9.208, 7.613], [8.692, 1.199, 15.492], [8.326, 8.261, 11.05], [5.203, 6.975, 5.971], [2.069, 6.204, 13.904], [8.313, 3.641, 7.94], [5.246, 7.009, 14.531], [8.593, 9.01, 12.484], [0.012, 2.103, 7.965], [10.34, 7.127, 9.671], [4.516, 6.73, 7.411], [3.172, 1.799, 6.091], [5.078, 5.465, 5.346], [3.427, 1.845, 7.702], [1.813, 4.796, 10.447], [9.995, 3.712, 9.921], [3.462, 0.288, 5.535], [4.916, 3.97, 7.658], [6.686, 6.047, 18.096], [4.985, 9.69, 13.09], [9.313, 2.744, 8.833], [0.592, 5.916, 13.273], [0.502, 9.185, 8.273], [9.341, 1.432, 16.938], [5.305, 4.719, 20.597], [2.828, 2.963, 22.355], [5.637, 6.468, 22.409], [10.887, 2.961, 22.41], [2.828, 6.466, 22.356], [6.67, 9.99, 18.566], [8.268, 4.66, 14.895], [4.194, 9.965, 20.882], [8.077, 9.967, 22.354], [6.782, 8.214, 21.984], [1.531, 4.71, 21.985], [5.305, 1.216, 20.598], [2.777, 8.216, 20.396], [1.53, 8.212, 21.984], [3.894, 6.388, 18.855], [9.392, 9.925, 18.814], [1.533, 1.211, 21.985], [9.445, 9.964, 20.882], [1.589, 9.635, 17.748], [8.922, 2.57, 14.539], [10.557, 1.213, 20.597], [5.504, 6.178, 16.281], [8.027, 8.212, 20.397], [9.071, 4.288, 16.753], [2.828, 9.964, 22.355], [1.476, 1.507, 13.981], [8.079, 6.467, 22.356], [1.308, 4.609, 16.825], [3.884, 10.01, 18.823], [7.714, 4.335, 18.226], [6.496, 4.326, 15.91], [9.203, 2.96, 18.875], [3.368, 8.248, 18.003], [2.827, 4.644, 18.272], [4.194, 6.468, 20.882], [6.78, 1.214, 21.984], [5.636, 9.964, 22.409], [8.075, 2.964, 22.354], [3.882, 8.116, 13.778], [10.41, 8.339, 18.016], [10.888, 6.462, 22.407], [2.777, 4.715, 20.399], [7.847, 6.53, 15.558], [9.444, 2.962, 20.883], [9.445, 6.462, 20.882], [5.634, 2.968, 22.41], [1.563, 7.045, 17.886], [3.68, 0.686, 16.414], [2.882, 8.192, 15.756], [10.555, 4.71, 20.598], [8.389, 8.67, 16.761], [4.194, 2.967, 20.882], [8.027, 1.214, 20.398], [1.528, 3.016, 18.839], [6.78, 4.716, 21.986], [10.668, 3.024, 17.422], [8.025, 4.716, 20.399], [9.231, 6.86, 18.704], [2.777, 1.217, 20.397], [10.556, 8.213, 20.595], [7.19, 8.107, 18.37], [3.77, 3.208, 14.937], [3.584, 5.62, 16.49], [7.89, 0.962, 18.346], [3.986, 2.961, 18.265], [5.306, 8.216, 20.596], [10.887, 9.962, 22.409], [2.72, 1.177, 18.19], [1.326, 1.558, 16.761], [1.628, 6.363, 15.905], [5.347, 7.99, 17.285], [3.668, 4.161, 12.318], [10.679, 4.628, 12.376], [1.713, 10.261, 15.571], [5.327, 2.162, 16.223], [7.776, 4.783, 12.959], [10.261, 1.5, 13.011], [8.674, 8.195, 13.871], [9.744, 10.704, 14.715], [6.712, 2.626, 18.072], [10.474, 7.852, 15.894], [3.589, 2.328, 13.254]]}, "run_times": ["melt and quench of 2 cells with the learned potential PET-MAD, 64 runs (155 atoms): 2,011 to 4,575 s each on 4 vCPUs (AMD EPYC, Intel Xeon).", "r²SCAN relaxation, 128 runs (155 atoms): 317 to 1,698 s each on 16 vCPUs (AMD EPYC, Intel Xeon).", "HSE06 single point, 4 runs (155 atoms): 602 to 861 s each on 16 vCPUs (AMD EPYC)."]}